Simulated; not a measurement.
{"formula": "Tm2CrS4", "space_group": "Pca2_1", "property": "refractive index and optical absorption", "method": {"name": "r²SCAN by independent particles, moved to HSE06's gap, without excitons, local fields, phonons or spin–orbit coupling", "program": "our DFT code", "known_error": "We have no test on magnets or with 4f electrons held in the core, and in our tests on 54 other crystals with direct gaps over 1.2 eV, it missed the refractive index measured below the gap by 3% on average."}, "notes": ["HSE06 can open a false gap in a magnetic chalcogenide, pnictide or intermetallic compound of V, Cr, Fe, Co or Ni that is really a metal, or make a real gap far too wide: in one of our tests three times the measured one.", "The onsets share the error of HSE06's gap. In our tests on 44 magnetic insulators of 3d metals, HSE06 missed the measured gap, mostly an edge of absorption, by 0.7 eV on average, and was usually too wide.", "The remaining notes are on the crystal's structure and ground state.", "Tm is calculated as trivalent, with its 4f electrons held in the core, so their moment and levels are left out. Its PAW file is pslibrary's, regenerated with an added f projector that was set by agreement with VASP.", "r²SCAN can choose the wrong magnetic order, or give one to a crystal that really has none.", "r²SCAN puts the magnetic metals Cr, Fe and Co too low in energy beside many of their compounds, so this crystal's energy above the hull may be too high."], "caution": "Some of these results are doubtful; see the notes after them.", "structure": {"cell": {"a": 12.438, "b": 7.413, "c": 12.442}, "sites": [["Tm", "4a", 0.1074, 0.1137, 0], ["Tm", "4a", 0.1288, 0.615, 0.361], ["Tm", "4a", 0.1347, 0.3657, 0.6935], ["Tm", "4a", 0.134, 0.8657, 0.6969], ["Cr", "4a", 0.1096, 0.6158, 0.9937], ["Cr", "4a", 0.1273, 0.1172, 0.3635], ["S", "4a", 0.009, 0.1175, 0.8085], ["S", "4a", 0.0258, 0.6178, 0.817], ["S", "4a", 0.0296, 0.6161, 0.5551], ["S", "4a", 0.0506, 0.1175, 0.5481], ["S", "4a", 0.21, 0.1147, 0.1865], ["S", "4a", 0.212, 0.6165, 0.1647], ["S", "4a", 0.2256, 0.8558, 0.9143], ["S", "4a", 0.238, 0.3522, 0.9083]], "relaxed_in": "r²SCAN", "starting_structure": "a calculated one from the Materials Project"}, "values": {"refractive_index_at_long_wavelengths": 2.82, "electronic_permittivity": 7.94, "refractive_index_at_589_nm": 2.65, "refractive_index_at_589_nm_by_polarisation": {"along a": 3.41, "along b": 1.8, "along c": 2.67}, "birefringence_at_long_wavelengths": 0.402, "birefringence_at_589_nm": 1.612, "abbe_number": null, "onset_of_direct_absorption_at_1_per_μm_eV": 1.44, "onset_above_band_gap_eV": 0.29, "onset_of_direct_absorption_at_10_per_μm_eV": 1.73, "direct_absorption_at_589_nm_per_μm": 21, "efficiency_of_an_ideal_solar_cell_0.5_μm_thick_by_direct_absorption_percent": 26.3}, "ground_state": {"method": "r²SCAN", "program": "our DFT code", "energy_above_hull_meV_per_atom": 25, "magnetic_order_without_4f_moments": "antiferromagnetic"}, "notes_on_the_results": {"notes": ["Every transition is moved up by 0.89 eV, which makes the least direct gap 1.15 eV, as in HSE06. That is also its band gap.", "The transition across r²SCAN's least direct gap, at Γ, is weak: its Kane energy 2|p|²/m is 0.01 eV, as a mean over polarisations (0.00 along a, 0.03 along b and 0.00 along c). The first transition at that point whose mean Kane energy is 1 eV or more lies 2.96 eV higher.", "Some polarisation reaches 1 per μm at 1.42 eV, and at 1.64 eV all of them do, a spread of 0.22 eV. By axis, it is first reached at 1.64 eV along a, 1.43 eV along b and 1.42 eV along c.", "Up to 8 eV, the mean ε₂, smoothed, has peaks of 7.3 at 1.9 eV and 8.3 at 5.6 eV.", "Light of 589 nm lies above the direct gap, so the index there is the real part of a complex one, which we haven't tested and which can change fast with the wavelength. The mean index doesn't rise from 656 nm to 486, where it is 3.11 and 1.84, so it has no Abbe number.", "Sunlight (AM1.5G) offers 42.2 mA/cm² above the band gap of 1.15 eV, of which a film 500 nm thick on a mirror, with no reflection at its front, absorbs 33.4. With only the radiative loss of a perfect absorber with that gap, a film's efficiency would be 26.3%. That is as uncertain as the absorption near the edge.", "The shift exceeds the gap that it corrects, so the strength of the absorption near the edge is uncertain. Where that absorption is strong, the index is uncertain too, even at long wavelengths. In a magnet one shift for all transitions is crude, and those within an ion's own shell, which colour many such crystals, are missing. The 4f electrons of Tm are held in the core, so every transition from or to them is missing, and the real crystal can absorb light below these onsets.", "The remaining notes are on the crystal's structure and ground state.", "Calculated moments can open a gap as narrow as this crystal's in one that is really a metal, as r²SCAN's do in TaSe₂, though a real gap may also be wider."]}, "run_times": {"this_property": ["Our DFT code, HSE06 single point (56 atoms, 4 k-points, spin-polarised): 10 min on 32 vCPUs (Intel Xeon).", "Our DFT code, r²SCAN single point with independent-particle optics (56 atoms, 45 k-points, 338 empty bands, spin-polarised): 2.8 h on 32 vCPUs (AMD EPYC).", "Our DFT code, r²SCAN single point with independent-particle optics (56 atoms, 45 k-points, 1 k-point for the optics, 187 empty bands, spin-polarised): 7.5 min on 16 vCPUs (AMD EPYC).", "Together these used 96 vCPU-hours."]}}